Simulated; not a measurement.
{"formula": "SrBrF", "space_group": "P4/nmm", "property": "relaxed structure and formation energy", "method": {"name": "r²SCAN", "program": "dft", "known_error": "On oxides and halides in our tests, it missed measured formation enthalpies by 0.07 eV per atom and volumes by 1% on average. Its competing phases and elements may have used any of our builds. Put on one zero, their energies agreed within 0.13 meV per atom in nine of ten, but about one magnetic run in fifty ended in another state."}, "notes": ["A learned potential took the relaxation's first steps, and DFT finished it. No distortion of lower symmetry was looked for, except any that an order of spins or orbitals brings, so the crystal may be unstable against one.", "The hull is built from a list of measured and predicted phases of these elements, in the same method. Most of those were relaxed by a learned potential and then loosely by DFT, which in a few left the potential's cell as it was.", "The formation energy is relative to fcc Sr (ferromagnetic in r²SCAN, unlike the real metal; the moments lower that metal by about 8 meV per Sr atom), solid Br₂ and F₂ molecules.", "Our list of phases has no other structure of this formula, so none was compared.", "The gap of a halide in r²SCAN is typically 25 to 35% too narrow, by our tests."], "structure": {"origin_choice": 2, "cell": {"a": 4.218, "c": 7.408}, "sites": [["Sr", "2c", 0.25, 0.25, 0.1836], ["Br", "2c", 0.25, 0.25, 0.65], ["F", "2a", 0.75, 0.25, 0]], "relaxed_in": "r²SCAN", "before_relaxation": {"source": "a calculated one from the Materials Project", "space_group": "P4/nmm", "origin_choice": 2, "cell": {"a": 4.224, "c": 7.382}, "sites": [["Sr", "2c", 0.25, 0.25, 0.1849], ["Br", "2c", 0.25, 0.25, 0.649], ["F", "2a", 0.75, 0.25, 0]]}}, "values": {"formation_energy_eV_per_atom": -3.39, "energy_above_hull_meV_per_atom": 0, "cohesive_energy_eV_per_atom": 4.72, "band_gap_eV": 5.85, "gap_is_direct": true, "least_direct_gap_eV": 5.85, "density_g_per_cm3": 4.7, "volume_Å3_per_atom": 21.96, "magnetic_order": "none", "dimensions_of_bonding": 3, "is_polar": false, "nearest_neighbours_Å": {"Sr–F": 2.51, "Sr–Br": 3.23}, "neighbours": {"Sr": "4 F at 2.51 Å and 5 Br (4 at 3.23 and 1 at 3.46 Å) [1 more Br at 3.95 Å]", "Br": "5 Sr (4 at 3.23 and 1 at 3.46 Å)", "F": "4 Sr at 2.51 Å"}, "lowest_mixture_of_other_formulas": [{"formula": "SrBr2", "space_group": "Pnma", "share_of_atoms": 0.5, "formation_energy_eV_per_atom": -2.42, "structure_is_from": "the Materials Project"}, {"formula": "SrF2", "space_group": "Fm-3m", "share_of_atoms": 0.5, "formation_energy_eV_per_atom": -4.24, "structure_is_from": "the Materials Project"}], "energy_above_that_mixture_meV_per_atom": -60}, "measured": ["The measured bulk modulus is 52 ± 6 GPa (quoted by Kanchana et al., Journal of Physics: Condensed Matter, 2003).", "The measured refractive index is 1.711, for light polarised along c, on a powder (Swanson et al., NBS Monograph 25, Section 10, 1972).", "The measured refractive index is 1.728, for light polarised in the basal plane, on a powder (Swanson et al., NBS Monograph 25, Section 10, 1972)."], "notes_on_the_results": {"notes": ["Through its 5 Br and 4 F, Sr shares faces with 4 Sr, edges with 8 Sr, and corners with 4 Sr.", "The relaxed crystal is itself among the listed phases, one from the Materials Project, and the Materials Project or the COD lists a sample in its space group.", "No moments survive from a start with parallel spins.", "The band gap is direct, at Γ."]}, "run_times": {"relaxation_and_ground_state": ["r²SCAN single point, 2 runs (6 atoms): 6 s (64 k-points, spin-polarised) and 6 s (294 k-points) on 4 vCPUs (AMD EPYC).", "r²SCAN relaxation (6 atoms, 64 k-points, 6 steps): 8 s on 4 vCPUs (AMD EPYC).", "r²SCAN single point with band energies, 2 runs (6 atoms, 64 k-points): 5 s (bands at 12 k-points) and 8 s (bands at 63 k-points) on 4 vCPUs (AMD EPYC).", "Together these used 2.2 vCPU-minutes."]}}